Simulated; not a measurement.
{"formula": "Rb2Li2HfSe4", "space_group": "C2/m", "property": "relaxed structure and formation energy", "method": {"name": "r²SCAN+rVV10", "program": "dft"}, "notes": ["A learned potential took the relaxation's first steps, and DFT finished it. No distortion of lower symmetry was looked for, except any that an order of spins or orbitals brings, so the crystal may be unstable against one.", "The values with spin–orbit coupling rest on a further run, with no atom moved. All the others leave it out.", "The hull is built from a list of measured and predicted phases of these elements, in the same method. Most of those were relaxed by a learned potential and then loosely by DFT, which in a few left the potential's cell as it was.", "In our tests the cohesive energies of 22 transition metals missed by 0.4 eV per atom on average, and a compound carries its elements' errors in proportion.", "A label such as Se1 counts that element's sites, in the structure's order.", "The formation energy is relative to bcc Rb, bcc Li, hcp Hf and trigonal Se.", "Our list of phases has no other structure of this formula, so none was compared.", "The gap in r²SCAN+rVV10 is typically 20 to 30% too narrow, by our tests."], "structure": {"cell": {"a": 15.05, "b": 4.046, "c": 7.858, "beta": 109.38}, "sites": [["Rb", "4i", 0.1375, 0, 0.5619], ["Li", "4i", 0.3195, 0, 0.0174], ["Hf", "2a", 0, 0, 0], ["Se", "4i", 0.1873, 0, 0.1654], ["Se", "4i", 0.4854, 0, 0.2233]], "relaxed_in": "r²SCAN+rVV10", "before_relaxation": {"source": "a calculated one from the Alexandria database", "space_group": "C2/m", "cell": {"a": 15.236, "b": 4.096, "c": 7.993, "beta": 109.34}, "sites": [["Rb", "4i", 0.1381, 0, 0.5628], ["Li", "4i", 0.32, 0, 0.0174], ["Hf", "2a", 0, 0, 0], ["Se", "4i", 0.1863, 0, 0.1636], ["Se", "4i", 0.4858, 0, 0.2203]]}}, "values": {"formation_energy_eV_per_atom": -1.528, "energy_above_hull_meV_per_atom": 0, "cohesive_energy_eV_per_atom": 4.02, "band_gap_eV": 1.39, "gap_is_direct": true, "least_direct_gap_eV": 1.39, "density_g_per_cm3": 5.0, "volume_Å3_per_atom": 25.08, "magnetic_order": "none", "formation_energy_with_spin_orbit_eV_per_atom": -1.527, "band_gap_with_spin_orbit_eV": 1.32, "least_direct_gap_with_spin_orbit_eV": 1.32, "dimensions_of_bonding": 3, "is_polar": false, "nearest_neighbours_Å": {"Li–Se": 2.46, "Hf–Se": 2.68, "Rb–Se": 3.44}, "neighbours": {"Rb": "7 Se at 3.44 to 3.53 Å", "Li": "4 Se (2 at 2.46, 1 at 2.48 and 1 at 2.62 Å) [LiSe₄ tetrahedron, angles 103 to 117°]", "Hf": "6 Se (2 at 2.68 and 4 at 2.73 Å) [HfSe₆ octahedron, angles 85 to 95°]", "Se1": "3 Li (2 at 2.46 and 1 at 2.62 Å), 1 Hf at 2.68 Å and 3 Rb (1 at 3.44 and 2 at 3.45 Å)", "Se2": "1 Li at 2.48 Å, 2 Hf at 2.73 Å and 4 Rb (2 at 3.52 and 2 at 3.53 Å)"}, "shortest_distances_of_other_pairs_Å": {"Li–Li": 2.86, "Li–Hf": 3.43, "Rb–Li": 3.72, "Rb–Rb": 3.92}, "lowest_mixture_of_other_formulas": [{"formula": "Rb2HfSe3", "space_group": "Pnma", "share_of_atoms": 0.667, "formation_energy_eV_per_atom": -1.569, "structure_is_from": "Alexandria"}, {"formula": "Li2Se", "space_group": "Fm-3m", "share_of_atoms": 0.333, "formation_energy_eV_per_atom": -1.42, "structure_is_from": "the Materials Project"}], "energy_above_that_mixture_meV_per_atom": -9}, "notes_on_the_results": {"notes": ["Through its 4 Se, Li shares edges with 2 Li and 2 Hf, and corners with 2 Li (Li–Se–Li 110°) and 1 Hf. Through its 6 Se, Hf shares edges with 4 Li and 2 Hf, and corners with 2 Li. That count leaves out Rb.", "The relaxed crystal is itself among the listed phases, one from Alexandria.", "No moments survive from a start with parallel spins.", "The band gap is direct, at Γ."], "on_the_method": {"known_error": "On compounds with a large volume per atom in our tests, it missed measured formation enthalpies by 0.06 eV per atom and volumes by 1.7% on average. Its competing phases and elements may have used any of our builds. Put on one zero, their energies agreed within 0.13 meV per atom in nine of ten, but about one magnetic run in fifty ended in another state."}}, "run_times": {"relaxation_and_ground_state": ["The learned potential PET-MAD, first guess at the structure, which DFT may not use (9 atoms): 11 s on 4 vCPUs (AMD EPYC).", "r²SCAN+rVV10 single point, 2 runs (9 atoms): 12 s (36 k-points) and 14 s (48 k-points, spin-polarised) on 4 vCPUs.", "r²SCAN+rVV10 single point (9 atoms, 200 k-points): 5 s on 16 vCPUs (AMD EPYC).", "r²SCAN+rVV10 relaxation (9 atoms, 48 k-points, 5 steps): 6 s on 16 vCPUs (AMD EPYC).", "r²SCAN+rVV10 single point with band energies (9 atoms, 48 k-points, bands at 88 k-points): 14 s on 16 vCPUs (Intel Xeon).", "r²SCAN+rVV10 single point with band energies (9 atoms, 48 k-points, bands at 23 k-points): 10 s on 4 vCPUs (AMD EPYC).", "r²SCAN+rVV10+SOC single point with band energies (9 atoms, 36 k-points, bands at 9 k-points): 10 s on 16 vCPUs (Intel Xeon).", "Together these used 12 vCPU-minutes."]}}